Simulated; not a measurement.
{"formula": "La2O3", "space_group": "Ia-3", "property": "a dopant's or impurity's charge states, levels and formation energy", "of": {"defect": "Al on La's site", "site": ["La", "24d", 0.2789, 0, 0.25]}, "series": ["Guests on La's site in La2O3 (Ia-3)", "Al on La's site in different crystals"], "results": {"r²SCAN": {"method": {"name": "r²SCAN supercell at one k-point, searched from several starting structures in PBEsol, corrected for its size, and set against HSE06's band edges, with the energies of the states that are stable or nearly so from a larger supercell of 160 atoms", "program": "VASP 6.6.1 for the supercells and the alignment of the band edges, and our DFT code for the host's permittivities, gap in HSE06 and competing phases, with our own scripts for the search, the relaxations and the size correction", "known_error": "As it's run here, against 16 measured levels of s and p elements on a site (12 in Si or Ge), this method was 0.09 eV off on average, or 7% of the gap (34% at worst), where guessing mid-gap is 31% off. That passed our mark. It gave no value for 2 more. The tests of the method as it's run here weren't blind: the calculation, and our rules for which values count, were refined after results on those cases had been seen, though nothing was fitted to them. Formation energies were checked only for 8 interstitial 3d metals in Si, and were 0.43 eV (16%) from measured ones on average, and mostly too low.", "formation_energies": "They are VASP's, all lowered by 0.08 eV, which is our DFT code's difference from it on single points at a charge of 0, each with its own elements. That is because VASP's PAW files here are lighter."}, "values": {"host_band_gap_in_HSE06_eV": 4.92, "stable_charges": [2, 0, -1, -2], "further_charges_may_be_stable": true, "transition_levels": [{"charges": "+2/0", "above_valence_band_eV": 1.09, "below_conduction_band_eV": 3.84}, {"charges": "0/-1", "above_valence_band_eV": 4.54, "below_conduction_band_eV": 0.38}, {"charges": "-1/-2", "above_valence_band_eV": 4.81, "below_conduction_band_eV": 0.11}], "formation_energy_with_fermi_level_at_valence_band_top_eV": {"+2": 0.49, "+1": 1.81, "0": 2.67, "-1": 7.21, "-2": 12.02}, "formation_energy_with_fermi_level_in_mid_gap_eV": 2.67, "growth_for_these_energies": {"favours_the_defect": "most", "chemical_potentials_from_elements_at_0_K_eV": {"Al": -7.23, "La": -7.53}, "in_equilibrium_with": ["solid LaAlO₃ from the Materials Project"]}, "unpaired_electrons": {"+2": 0, "0": 0, "-1": 1, "-2": 0}, "capture_of_a_carrier": {"charge_before": 2, "captures": "electron", "zero_phonon_line_eV": 3.61, "relaxation_energy_eV": 2.97, "mean_phonon_energy_meV": null, "huang_rhys_factor": null, "classical_barrier_to_nonradiative_capture_eV": 0.03, "emission_peak_if_radiative_eV": null, "emission_width_at_300_K_eV": null}}, "bader_charges": {"method": "Bader's partition of r²SCAN's density in our DFT code, on VASP's structures and spins, in units of e. They are usually much smaller than formal charges.", "by_the_cell's_charge": {"+3": {"guest": 2.57, "atom_that_it_replaces": 2.1, "nearest_neighbours": [{"element": "O", "count": 5, "mean_charge": -1.28, "in_the_perfect_crystal": -1.4}]}, "+2": {"guest": 2.56, "atom_that_it_replaces": 2.1, "nearest_neighbours": [{"element": "O", "count": 4, "mean_charge": -1.39, "in_the_perfect_crystal": -1.4}]}, "0": {"guest": 2.55, "atom_that_it_replaces": 2.1, "nearest_neighbours": [{"element": "O", "count": 4, "mean_charge": -1.57, "in_the_perfect_crystal": -1.4}]}, "−1": {"guest": 2.55, "atom_that_it_replaces": 2.1, "nearest_neighbours": [{"element": "O", "count": 4, "mean_charge": -1.56, "in_the_perfect_crystal": -1.4}]}, "−2": {"guest": 1.54, "atom_that_it_replaces": 2.1, "nearest_neighbours": [{"element": "O", "count": 3, "mean_charge": -1.58, "in_the_perfect_crystal": -1.4}]}}}, "second_code": {"method": "Our DFT code repeated the stable states in r²SCAN as single points on VASP's structures and spins, with its own PAW files and its own energies of the elements. It then searched each for a lower electronic state, with the spin free and the atoms held. The structures, the band edges, any change in a larger supercell and any hydrogen-like estimate are taken from the first calculation, so those aren't checked.", "levels_above_valence_band": {"(+2/0)": {"VASP_eV": 1.09, "dft_eV": 1.1, "difference_as_percent_of_the_gap": 0.2}, "(0/−1)": {"VASP_eV": 4.54, "dft_eV": 4.54, "difference_as_percent_of_the_gap": -0.1}, "(−1/−2)": {"VASP_eV": 4.81, "dft_eV": 4.82, "difference_as_percent_of_the_gap": 0.1}}, "formation_energy_from_the_elements_in_mid_gap": {"VASP_eV": 3.04, "dft_eV": 2.97, "difference_as_percent": -2.6}, "search_by_charge": {"+3": "It found no state more than 0.05 eV lower.", "+2": "It found no state more than 0.05 eV lower.", "0": "It found no state more than 0.05 eV lower.", "−1": "It found no state more than 0.05 eV lower.", "−2": "It found no state more than 0.05 eV lower."}}, "g0w0": {"method": "Our DFT code ran G₀W₀ from r²SCAN, without spin–orbit coupling, on the host's own cell, with a k-mesh of 2×2×2, and on the defect's closed shells, with the supercell's 80 sites and one k-point. A closed shell's quasiparticle gives the level with the atoms held, and our own code corrects that for the cell's size, taking its charge as a point. VASP's energy of the relaxation that follows is added where an electron leaves, and subtracted where one arrives. A level that takes several electrons at once is the mean of its steps. These levels weren't converged in the cell's size or checked against measurements, and a d or f level can depend strongly on the functional from which G₀W₀ starts.", "host's_gap_eV": 5.26, "levels": {"(+2/0)": {"r²SCAN's_level_as_percent_of_HSE06's_gap": 22, "G₀W₀'s_level_above_its_valence_band_eV": 1.15, "as_percent_of_its_gap": 22, "steps": [{"from_charge": 2, "to_charge": 1, "G₀W₀'s_level_with_the_atoms_held_eV": 4.77, "r²SCAN's_relaxation_energy_eV": 2.97, "change_in_a_larger_supercell_eV": -0.07}, {"from_charge": 0, "to_charge": 1, "G₀W₀'s_level_with_the_atoms_held_eV": 0.1, "r²SCAN's_relaxation_energy_eV": 0.5, "change_in_a_larger_supercell_eV": -0.04}]}, "(−1/−2)": {"r²SCAN's_level_as_percent_of_HSE06's_gap": 98, "G₀W₀'s_level_above_its_valence_band_eV": 5.09, "as_percent_of_its_gap": 97, "steps": [{"from_charge": -2, "to_charge": -1, "G₀W₀'s_level_with_the_atoms_held_eV": 3.86, "r²SCAN's_relaxation_energy_eV": 1.15, "change_in_a_larger_supercell_eV": 0.08}]}}}}, "HSE06": {"method": {"name": "HSE06 supercell at one k-point, with the atoms relaxed from where r²SCAN left them after a search in PBEsol, and also from where the other hybrid did, and corrected for its size, with r²SCAN's changes of energy in a larger supercell of 160 atoms", "program": "Our DFT code, after the semilocal runs in VASP 6.6.1, with our own scripts for the search, the relaxations and the size correction", "known_error": "As it's run here, against 18 measured levels of s and p elements on a site (13 in Si or Ge), this method was 0.08 eV off on average, or 9% of the gap (36% at worst), and mostly too high, where guessing mid-gap is 32% off. That passed our mark. The tests of the method as it's run here weren't blind: the calculation, and our rules for which values count, were refined after results on those cases had been seen, though nothing was fitted to them."}, "values": {"host_band_gap_eV": 4.94, "stable_charges": [2, 0, -1, -2], "further_charges_may_be_stable": true, "transition_levels": [{"charges": "+2/0", "above_valence_band_eV": 1.29, "below_conduction_band_eV": 3.65}, {"charges": "0/-1", "above_valence_band_eV": 4.52, "below_conduction_band_eV": 0.43}, {"charges": "-1/-2", "above_valence_band_eV": 4.77, "below_conduction_band_eV": 0.17}]}}, "DD-RSH-CAM": {"method": {"name": "DD-RSH-CAM supercell at one k-point, with the atoms relaxed from where r²SCAN left them after a search in PBEsol, and also from where the other hybrid did, and corrected for its size, with r²SCAN's changes of energy in a larger supercell of 160 atoms", "program": "Our DFT code, after the semilocal runs in VASP 6.6.1, with our own scripts for the search, the relaxations and the size correction", "known_error": "As it's run here, against 16 measured levels of s and p elements on a site (13 in Si or Ge), this method was 0.10 eV off on average, or 10% of the gap (42% at worst), and mostly too high, where guessing mid-gap is 31% off. That passed our mark. It gave no value for 2 more. The tests of the method as it's run here weren't blind: the calculation, and our rules for which values count, were refined after results on those cases had been seen, though nothing was fitted to them."}, "values": {"host_band_gap_eV": 6.22, "stable_charges": [2, 0, -1, -2], "further_charges_may_be_stable": true, "transition_levels": [{"charges": "+2/0", "above_valence_band_eV": 2.35, "below_conduction_band_eV": 3.87}, {"charges": "0/-1", "above_valence_band_eV": 5.27, "below_conduction_band_eV": 0.95}, {"charges": "-1/-2", "above_valence_band_eV": 5.8, "below_conduction_band_eV": 0.41}]}}}, "formation_energy_from_the_elements_in_mid_gap": {"about": "The guest comes from its element at 0 K, and any atom that it replaces returns to its own, so no compound limits their chemical potentials. The Fermi level is in the middle of HSE06's gap, and each method has its own lowest charge there. The elements have r²SCAN's structures and magnetic orders in each method, but for weak moments and moves worth under 0.05 eV, and any change that r²SCAN found in a larger supercell is added in each. Unless it's noted otherwise, the r²SCAN and rev-vdW-DF2 values are VASP's, shifted by our DFT code's difference from it on single points in r²SCAN. The HSE06 value comes from the same code and supercells as its levels, with no dispersion forces. The rev-vdW-DF2 value comes from single points in VASP on r²SCAN's structures and spins, at each charge within 0.5 eV of the lowest in r²SCAN. HSE06's and rev-vdW-DF2's formation energies haven't been checked against measurements. HSE06's value rests on elemental La, and a hybrid is poorly suited to a metal with partly filled d bands.", "r²SCAN": {"program": "VASP, shifted towards our DFT code", "charge": 0, "energy_eV": 2.97}, "HSE06": {"program": "our DFT code", "charge": 0, "energy_eV": 3.13, "by_charge_with_fermi_level_at_valence_band_top_eV": {"+2": 0.55, "0": 3.13, "−1": 7.65, "−2": 12.42}}, "rev-vdW-DF2": {"program": "VASP, shifted towards our DFT code", "charge": 0, "energy_eV": 2.86}, "agreement": {"on_the_sign": "they agree", "spread_eV": 0.27, "spread_as_percent_of_the_mean_size": 9}}, "explaining_quantities": {"about": "These are for the first supercell, and the charges that came out stable, except those whose energy is only an estimate. Each functional relaxes from the last one's structure, and stops once it's predicted to gain under 8 meV more (16 in r²SCAN, after its first step), so distances may be a few hundredths of an Å off its own minimum, or still the last one's. One k-point can split bonds that should be equal, by as much as 6% for a soft centre in a narrow gap, and so a splitting of that size doesn't show a real distortion. A guest's move off its site may be false too. Orbitals are Kohn–Sham ones at the supercell's one k-point, which misses the band edges, and count from that functional's own valence-band top with no correction for the cell's charge, so they aren't transition levels. The nearest atoms needn't all be bonded.", "host_band_edges_on_r²SCAN's_structure_with_the_mean_potentials_aligned": {"r²SCAN": {"valence_band_top_eV": 0.0, "conduction_band_bottom_eV": 3.9}, "HSE06": {"valence_band_top_eV": -0.68, "conduction_band_bottom_eV": 4.25}}, "host_static_permittivity_in_r²SCAN_principal_values": [17.3, 17.3, 17.3], "r²SCAN": {"moments_and_shares": "within VASP's atomic spheres", "nearest_atoms_of_the_replaced_atom_Å": {"O": [2.42, 2.42, 2.42, 2.42, 2.5, 2.5]}, "by_charge": {"+3": {"is_settled": false, "nearest_atoms_Å": {"O": [1.82, 1.86, 1.88, 1.93, 2.02, 2.83]}, "guest_off_its_site_Å": 0.63, "largest_move_of_a_host_atom_Å": 1.58, "the_cell's_moment_μB": 1, "moment_on_the_guest_μB": -0.01, "highest_filled_orbital": {"eV": -0.02, "percent_on_the_guest": 0}, "lowest_empty_orbital": {"eV": 1.02, "percent_on_the_guest": 0}}, "+2": {"nearest_atoms_Å": {"O": [1.81, 1.87, 2.58, 3.38]}, "guest_off_its_site_Å": 0.62, "largest_move_of_a_host_atom_Å": 1.52, "the_cell's_moment_μB": 0, "highest_filled_orbital": {"eV": 0.0, "percent_on_the_guest": 0}, "lowest_empty_orbital": {"eV": 3.52, "percent_on_the_guest": 0}}, "0": {"nearest_atoms_Å": {"O": [1.86, 1.86, 1.87, 1.87, 3.27, 3.28]}, "guest_off_its_site_Å": 0.3, "largest_move_of_a_host_atom_Å": 0.69, "the_cell's_moment_μB": 0, "highest_filled_orbital": {"eV": 0.08, "percent_on_the_guest": 0}, "lowest_empty_orbital": {"eV": 4.09, "percent_on_the_guest": 0}}, "-1": {"nearest_atoms_Å": {"O": [1.82, 1.82, 1.83, 1.86, 3.31], "La": [3.27]}, "guest_off_its_site_Å": 0.73, "largest_move_of_a_host_atom_Å": 0.66, "the_cell's_moment_μB": 1, "moment_on_the_guest_μB": 0.0, "highest_filled_orbital": {"eV": 3.31, "percent_on_the_guest": 0}, "lowest_empty_orbital": {"eV": 4.12, "percent_on_the_guest": 0}}, "-2": {"nearest_atoms_Å": {"O": [1.84, 1.85, 1.86], "La": [3.14, 3.19, 3.24]}, "guest_off_its_site_Å": 1.33, "largest_move_of_a_host_atom_Å": 0.52, "the_cell's_moment_μB": 0, "highest_filled_orbital": {"eV": 3.12, "percent_on_the_guest": 17}, "lowest_empty_orbital": {"eV": 4.17, "percent_on_the_guest": 0}}}}, "HSE06": {"moments_and_shares": "Hirshfeld's and Voronoi's, in our DFT code", "nearest_atoms_of_the_replaced_atom_Å": {"O": [2.42, 2.42, 2.42, 2.43, 2.5, 2.5]}, "by_charge": {"+4": {"is_settled": false, "nearest_atoms_Å": {"O": [1.76, 1.77, 1.79, 1.86, 2.39], "La": [3.15]}, "guest_off_its_site_Å": 0.89, "largest_move_of_a_host_atom_Å": 1.75, "the_cell's_moment_μB": 0, "highest_filled_orbital": {"eV": -0.09, "percent_on_the_guest": 0}, "lowest_empty_orbital": {"eV": 4.76, "percent_on_the_guest": 0}}, "+2": {"nearest_atoms_Å": {"O": [1.81, 1.87, 2.58, 3.39]}, "guest_off_its_site_Å": 0.64, "largest_move_of_a_host_atom_Å": 1.57, "the_cell's_moment_μB": 0, "highest_filled_orbital": {"eV": 0.02, "percent_on_the_guest": 0}, "lowest_empty_orbital": {"eV": 4.82, "percent_on_the_guest": 0}}, "0": {"nearest_atoms_Å": {"O": [1.86, 1.86, 1.87, 1.87, 3.27, 3.27]}, "guest_off_its_site_Å": 0.31, "largest_move_of_a_host_atom_Å": 0.69, "the_cell's_moment_μB": 0, "highest_filled_orbital": {"eV": 0.11, "percent_on_the_guest": 0}, "lowest_empty_orbital": {"eV": 5.17, "percent_on_the_guest": 0}}, "-1": {"nearest_atoms_Å": {"O": [1.82, 1.83, 1.83, 1.85], "La": [3.24, 3.33]}, "guest_off_its_site_Å": 0.76, "largest_move_of_a_host_atom_Å": 0.66, "the_cell's_moment_μB": 1, "moment_on_the_guest_μB": 0.0, "highest_filled_orbital": {"eV": 3.78, "percent_on_the_guest": 0}, "lowest_empty_orbital": {"eV": 5.18, "percent_on_the_guest": 0}}, "-2": {"nearest_atoms_Å": {"O": [1.84, 1.85, 1.86], "La": [3.13, 3.18, 3.23]}, "guest_off_its_site_Å": 1.36, "largest_move_of_a_host_atom_Å": 0.52, "the_cell's_moment_μB": 0, "highest_filled_orbital": {"eV": 3.54, "percent_on_the_guest": 35}, "lowest_empty_orbital": {"eV": 5.23, "percent_on_the_guest": 1}}}}, "DD-RSH-CAM": {"moments_and_shares": "Hirshfeld's and Voronoi's, in our DFT code", "nearest_atoms_of_the_replaced_atom_Å": {"O": [2.41, 2.41, 2.43, 2.43, 2.49, 2.49]}, "by_charge": {"+4": {"is_settled": false, "nearest_atoms_Å": {"O": [1.75, 1.76, 1.77, 1.84, 2.42], "La": [3.13]}, "guest_off_its_site_Å": 0.92, "largest_move_of_a_host_atom_Å": 1.79, "the_cell's_moment_μB": 0, "highest_filled_orbital": {"eV": -0.09, "percent_on_the_guest": 0}, "lowest_empty_orbital": {"eV": 6.15, "percent_on_the_guest": 0}}, "+2": {"nearest_atoms_Å": {"O": [1.79, 1.79, 1.79, 1.86, 2.57, 3.42]}, "guest_off_its_site_Å": 0.66, "largest_move_of_a_host_atom_Å": 1.64, "the_cell's_moment_μB": 0, "highest_filled_orbital": {"eV": 0.0, "percent_on_the_guest": 0}, "lowest_empty_orbital": {"eV": 6.11, "percent_on_the_guest": 0}}, "0": {"nearest_atoms_Å": {"O": [1.85, 1.85, 1.85, 1.85, 3.28, 3.28]}, "guest_off_its_site_Å": 0.31, "largest_move_of_a_host_atom_Å": 0.71, "the_cell's_moment_μB": 0, "highest_filled_orbital": {"eV": 0.14, "percent_on_the_guest": 0}, "lowest_empty_orbital": {"eV": 6.47, "percent_on_the_guest": 0}}, "-1": {"nearest_atoms_Å": {"O": [1.81, 1.81, 1.83], "La": [3.21, 3.3]}, "guest_off_its_site_Å": 0.8, "largest_move_of_a_host_atom_Å": 0.69, "the_cell's_moment_μB": 1, "moment_on_the_guest_μB": 0.0, "highest_filled_orbital": {"eV": 4.28, "percent_on_the_guest": 0}, "lowest_empty_orbital": {"eV": 6.47, "percent_on_the_guest": 0}}, "-2": {"nearest_atoms_Å": {"O": [1.82, 1.84, 1.84], "La": [3.13, 3.19, 3.24]}, "guest_off_its_site_Å": 1.35, "largest_move_of_a_host_atom_Å": 0.53, "the_cell's_moment_μB": 0, "highest_filled_orbital": {"eV": 4.1, "percent_on_the_guest": 35}, "lowest_empty_orbital": {"eV": 6.53, "percent_on_the_guest": 1}}}}}, "structure": {"host": {"relaxed_in": "r²SCAN", "relaxed_by": "our DFT code", "cell": {"a": 11.379}, "sites": [["La", "8a", 0, 0, 0], ["La", "24d", 0.2789, 0, 0.25], ["O", "48e", 0.102, 0.1393, 0.6285]], "starting_structure": "a calculated one from the Materials Project"}, "defect_in_r²SCAN": {"supercell_vectors_Å": [[0.0, 0.0, -11.379], [0.0, 11.379, 0.0], [11.379, 0.0, 0.0]], "the_16_nearest_atoms_from_the_guest_by_charge_Å": {"+3, not settled": [["O", -1.63, 0.57, 0.57], ["O", 1.08, 1.21, 0.91], ["O", 0.62, -1.48, 0.98], ["O", 0.48, 0.87, -1.66], ["O", -0.38, -1.27, -1.52], ["O", 0.83, -1.97, -1.84], ["La", -0.53, 2.2, 2.39], ["La", 2.32, -0.32, 2.38], ["La", 2.3, 2.5, -0.75], ["La", 2.3, -3.16, -0.1], ["La", -3.32, -0.39, 2.31], ["La", 2.29, -0.3, -3.37], ["O", 0.86, 0.83, 3.95], ["O", 3.77, -1.49, 0.78], ["La", -3.33, 2.48, -0.18], ["O", 3.72, 0.8, -1.76]], "+2": [["O", -0.93, 0.78, 1.33], ["O", -1.13, -1.08, -0.89], ["O", 0.97, 1.1, -1.05], ["O", 1.25, -1.26, 0.6], ["O", 1.71, -1.77, -0.76], ["O", 2.13, 1.64, 2.04], ["La", 0.07, -2.69, -2.48], ["La", -2.73, -0.14, -2.51], ["La", -2.64, 2.61, 0.67], ["La", 2.95, -0.13, -2.44], ["La", 0.08, 2.96, -2.44], ["La", 0.21, 2.29, 3.17], ["La", 2.94, 2.64, 0.12], ["La", -2.69, -3.0, 0.05], ["O", -1.14, 1.29, -3.69], ["La", -2.65, -0.25, 3.18]], "0": [["O", -1.14, -1.02, -1.05], ["O", -1.14, 1.02, 1.06], ["O", 0.96, 1.1, -1.17], ["O", 0.96, -1.09, 1.18], ["O", 2.0, -1.94, -1.72], ["O", 2.0, 1.94, 1.72], ["La", 0.03, -2.5, -2.82], ["La", 0.04, 2.51, 2.82], ["La", 2.77, 0.04, 2.78], ["La", 2.77, -0.03, -2.78], ["La", 2.79, 2.78, -0.27], ["La", 2.79, -2.77, 0.26], ["La", -2.79, -0.04, 2.79], ["La", -2.79, 0.05, -2.8], ["La", -2.79, 2.81, 0.32], ["La", -2.79, -2.81, -0.32]], "-1": [["O", 0.56, -1.56, 0.75], ["O", -1.61, 0.55, 0.64], ["O", 0.5, 0.66, -1.63], ["O", 1.08, 1.13, 1.0], ["La", -0.54, 2.07, 2.47], ["O", -2.05, -1.82, -1.86], ["La", 2.3, 2.31, -0.75], ["La", 2.22, -0.57, 2.44], ["O", 1.48, -2.48, -2.17], ["La", 2.25, -0.58, -3.23], ["La", 2.28, -3.29, -0.2], ["La", -3.31, 2.29, -0.15], ["La", -3.32, -0.58, 2.31], ["O", 0.84, 0.75, 4.0], ["O", 3.74, 0.65, -1.7], ["O", 3.75, -1.67, 0.82]], "-2": [["O", -0.56, -1.68, -0.48], ["O", -0.54, 0.35, 1.73], ["O", 1.62, 0.55, -0.73], ["La", -2.2, -0.54, -2.17], ["La", -2.18, 2.14, 0.89], ["La", 0.47, 2.43, -2.09], ["O", -0.64, 0.84, -3.5], ["O", 2.61, 1.2, 2.34], ["O", -3.57, 0.99, -0.73], ["O", 2.6, -2.59, -0.95], ["O", -1.16, 3.6, -0.73], ["La", 0.67, -3.14, -2.14], ["La", 0.68, 1.81, 3.45], ["La", 3.4, 2.12, 0.39], ["La", 3.39, -0.72, -2.09], ["La", -2.17, -3.45, 0.33]]}}}, "notes": {"on all the methods": ["Charges from +4 to −2 were calculated, in a supercell of 80 atoms whose images lie 11.4 Å apart. There, at one mean-value k-point, away from Γ, VASP relaxed 173 defect structures with PBEsol, and then, with r²SCAN, the best at each charge that the defect held. A relaxation stops, often at its first step in the second functional, once it is predicted to gain under 4 meV more in the first or 8 meV in the second (16 after its first step), and that gain is counted. One that runs out of steps may have up to 50 meV left. The size correction (after Kumagai and Oba) uses a static permittivity of 17.3. Of the structures in PBEsol, 84 began from random distortions on the reported site, at charges of +4, +3, +2, +1, 0, −1 and −2, and 25 of these came to no usable end. Where PBEsol left other forms near the best there, the lowest few were relaxed in r²SCAN too. Last, 13 in PBEsol began from the best structure of a nearby charge. That stage found no clearly lower state that is counted. Since the first supercell's size can decide between close structures, three more of them, at charges of +3, +2 and −1, were relaxed in r²SCAN in a larger one too. So was one that came of relaxing a winner's structure at a nearby charge in the first supercell, at a charge of 0. For the charge −1 such a structure lies 0.24 eV (5% of HSE06's gap) below the earlier choice there, and 0.18 eV below it in the first supercell. It takes that one's place in both cells. A structure that was replaced didn't go on to the hybrids, in which it could be the lower. Each of two sites of La had its own search through the charges. The numbers here are for the site La2, on which the defect costs least in r²SCAN, to within 0.1 eV, in mid-gap.", "The levels on the other site are only for information, and are from r²SCAN's energies in the first supercell, counted from HSE06's valence-band top. On La1 it costs 0.21 eV more in mid-gap, and has (+4/+3) at 0.23 eV; (+3/+2) at 0.50 eV; (+2/0) at 1.18 eV; (0/−1) at 4.66 eV; (−1/−2) at 4.68 eV.", "An electron that might trap itself beside it wasn't sought.", "This Al has its usual valence at a charge of 0, so at −2 the last electrons may be trapped on the host's atoms beside it.", "Only the nearest neighbours are listed, so longer bonds may be left out.", "An element's sites are numbered in the order in which the structure lists them.", "Every value leaves out spin–orbit coupling, which in r²SCAN hardly changes the host's gap.", "The host was relaxed with its symmetry kept. On a coarser k-mesh that both codes took, VASP's gap with the supercell's PAW files differs from our DFT code's in HSE06 by +0.018 eV (+0.4%), and in DD-RSH-CAM by −0.001 eV (+0.0%).", "DD-RSH-CAM's share of exact exchange comes from the electronic permittivity in r²SCAN, and wasn't made self-consistent. Fitted to the screening in the random-phase approximation on r²SCAN's bands, its inverse range is 1.35 Å⁻¹.", "The search can still miss a lower structure. In 91 settled defects of a random sample, twelve further random starting structures at each charge that they held lowered the least energy at some Fermi level by over 0.1 eV in 11, in r²SCAN's first supercell. The median of those falls was 0.4 eV (17% of the gap), and the largest 1.9 eV. Counting unstable charges too, 27 of 424 states fell by over 0.1 eV. This record's values include no such further random structures.", "To scale any error here, 0.1 eV is 2% of this crystal's gap in HSE06. The tests and other runs of ours that the methods' notes cite mostly used earlier builds of the programs."], "on r²SCAN": ["Aligned by the mean electrostatic potential, HSE06's valence-band top lies 0.67 eV below r²SCAN's, and its conduction-band bottom 0.35 eV above r²SCAN's, whose gap is 3.90 eV with the supercell's settings. Unless it is said below, a deep level stays put while those edges move, so its depth changes by that edge's shift.", "With r²SCAN, VASP also relaxed the states that are stable or nearly so in a larger supercell, of 160 atoms whose images lie 16.1 Å apart, and corrected them likewise. That changed their energies by +0.12 eV at +3, +0.08 eV at +2, +0.01 eV at +1, −0.03 eV at 0, −0.02 eV at −1 and +0.06 eV at −2. One more state was run in that cell, but at a charge of +4, not every run there finished and came to rest, so its energy is less sure. The results include those changes, while the structures and the relaxation that follows a capture are the first cell's. Any other charge takes the change of the nearest one that was repeated, or of that one's earlier structure where the larger cell chose another. Counting from the valence-band top, and with the structures that the larger cell chose, the first cell alone gave (+3/+2) at 0.36 eV; (+2/0) at 1.14 eV; (0/−1) at 4.53 eV; (−1/−2) at 4.73 eV. Not all of that is settled.", "The level (+2/0) takes more than one electron at once (negative U), and there the charge +1 lies 0.22 eV higher.", "At a charge of 0, it has 4 O at 1.87 Å, where La had 6 O at 2.42 to 2.50 Å (of which 2 O are now 3.27 Å away), and lies 0.3 Å off the site. At a charge of −1, with one unpaired electron and 77% of the atoms' spin on four La, it has 4 O at 1.82 to 1.86 Å, where La had 6 O at 2.42 to 2.50 Å (of which 2 O are now 3.31 to 3.61 Å away), and lies 0.7 Å off the site. At a charge of +2, it has 5 O at 1.80 to 2.58 Å, where La had 6 O at 2.42 to 2.50 Å (of which 1 O is now 3.38 Å away), and lies 0.6 Å off the site, and one O atom has moved 1.5 Å towards the defect's site, and two O have formed a bond of 1.53 Å. At a charge of −2, it has 3 O at 1.84 to 1.86 Å, where La had 6 O at 2.42 to 2.50 Å (of which 3 O are now 3.71 to 4.16 Å away), and lies 1.3 Å off the site. At a charge of +3, with one unpaired electron and 81% of the atoms' spin on two O, it has 5 O at 1.82 to 2.02 Å, where La had 6 O at 2.42 to 2.50 Å (of which 1 O is now 2.83 Å away), and lies 0.6 Å off the site, and one O atom has moved 1.6 Å towards the defect's site, and two O have formed a bond of 1.44 Å.", "At a charge of +2 the defect can capture an electron from the conduction-band bottom, which frees 3.61 eV. The atoms then move, by 4.5 amu^½ Å in mass-weighted distance, and give 2.97 eV to phonons, so the emission peaks at 0.64 eV. Of that relaxation, 0.28 eV is the correction for the cell's size, mostly for the ions' polarisation beyond it. The motion and its forces are only those within the cell. The two states' parabolas cross 0.03 eV up, which is the classical barrier to capture without light. Any error in HSE06's gap passes into these energies. This capture is at the level (+2/+1), 1.31 eV above the valence-band top and 3.61 eV below the conduction-band bottom. That isn't among the levels above, since the state at a charge of +1 misses being stable by 0.22 eV where it comes nearest. In that state, with one unpaired electron and 88% of the atoms' spin on two O, it has 4 O at 1.84 Å, where La had 6 O at 2.42 to 2.50 Å (of which 2 O are now 2.90 to 3.36 Å away), and lies 0.4 Å off the site, and one O atom has moved 1.0 Å towards the defect's site. With the atoms held, the captured electron's level lies near its band as the supercell's own run has that, which needn't be at the edge from which these energies count. So it may be mixed with that band's states, which would weaken the forces, and the phonons' energy, the Huang–Rhys factor and any emission's width aren't settled. By these energies so much of what the capture frees goes to phonons that it would hardly give light, so its peak is only for information. In our tests of an earlier version of this method in GaN, emission peaks were 0.15 to 0.9 eV too low, or 4 to 26% of its gap.", "Much of the conduction-band bottom lies on La, whose 4f levels r²SCAN misplaces, so the defect's levels are less sure than usual. That near the conduction-band bottom, and at so high a charge, (−1/−2) may not lie in the gap at all, given the error of the correction for the cell's size.", "At a charge of +3 the last hole lies on the host, is repelled by the defect, and is bound by less than the valence-band top moves from r²SCAN to HSE06, so that charge isn't counted. Whether a charge more positive than +2 is stable isn't known, since that turns on an energy that this method can't give.", "These numbers aren't settled, and are only for information. With the Fermi level at the valence-band top, the formation energy came out at 0.21 eV at a charge of +4 and 0.17 eV at +3. Counted from the valence-band top, the runs put the level (+3/+2) at 0.32 eV.", "O₂ is taken as no richer than at 1000 K and 1 bar, and all else is at 0 K.", "The level (−1/−2) lies inside r²SCAN's own conduction band, and would leave the gap if it moved with that edge to HSE06's. By this method, but for the move of the valence-band top to HSE06's, the last hole at a charge of +2 is bound hardly more deeply, if at all, than one that traps itself in the perfect crystal, which gains 0.36 eV with its self-interaction avoided. So it may belong or pass to the host, and that charge may not be stable. HSE06 often makes so wide a gap too narrow, by a few tenths of an eV or, in the widest, by over 2 eV, so levels may lie further from one edge or both than is given, and one just inside the true gap may be missed. The edges' error also passes into the formation energies of charged states, and of those with a shallow or localised carrier.", "At a charge of +2, some of the holes are in a bond between the host's own O atoms. In r²SCAN the lowest such bond that we found in the perfect crystal, calculated likewise, has its own level (+2/0) 0.42 eV above the valence-band top. To move two of the defect's holes into one far away would cost 1.33 eV at +2.", "The chemical potentials rest on energies at 0 K in r²SCAN, by our DFT code, of the elements, the host and any competing phases, each relaxed within its symmetry and searched for lower magnetic states in small cells. Those phases were picked from lists of known and predicted crystals by earlier calculations and learned potentials' estimates, so one may have been missed. Unmeasured cells that seem to be only the host with a little of the guest weren't counted.", "The formation energy depends only on the difference between the two chemical potentials, and other pairs may give the same.", "Between the charges +3 and +2 this Al's Bader charge changes by only 0.01 e, so the carriers that make that difference probably lie mostly on the host's atoms.", "Between the charges +2 and 0 this Al's Bader charge changes by only 0.01 e, so the carriers that make that difference probably lie mostly on the host's atoms.", "Between the charges 0 and −1 this Al's Bader charge changes by only 0.01 e, so the carriers that make that difference probably lie mostly on the host's atoms.", "This Al has no valence electron left to give once the defect's charge is 0, so at +2 the further holes are on the host's atoms."], "on HSE06": ["Our DFT code then relaxed the perfect cell and eight of the defect's structures in HSE06, on the same lattice. The perfect cell's atoms moved by up to 0.01 Å, which gained 0.01 eV, and the defect's structures were given the same moves beforehand. The valence-band top and the gap of 4.94 eV are HSE06's by our DFT code for the crystal's own cell, whose atoms were relaxed likewise, but on a k-mesh and with its symmetry kept. That widened the gap by 0.02 eV.", "A charge of +4 isn't counted, since in r²SCAN the last carrier at +3 lies on the host, and is repelled by the defect.", "At each structure's end our DFT code searched for a lower electronic state, with the net spin free. The atoms were held in that search, so it can miss a state that is lower only once they have moved. For the states that count it found none more than 0.03 eV lower.", "At a charge of +1 the defect was also relaxed from the structure and spin that it has in DD-RSH-CAM, which gave no clearly lower state that it holds tightly.", "With r²SCAN, VASP also relaxed the states that are stable or nearly so in a larger supercell, of 160 atoms whose images lie 16.1 Å apart, and corrected them likewise. That changed their energies by +0.12 eV at +3, +0.08 eV at +2, +0.01 eV at +1, −0.03 eV at 0, −0.02 eV at −1 and +0.06 eV at −2. One more state was run in that cell, but at a charge of +4, not every run there finished and came to rest, so its energy is less sure. HSE06 wasn't run in that cell, and its energies at those charges are given the same changes. Any other charge takes the change of the nearest one that was repeated, or of that one's earlier structure where the larger cell chose another.", "As the Fermi level rises through the gap, the defect's charge seems to go from +4 to +2, then 0, then −1, then −2. (+4/+2) isn't settled, and came out 0.63 eV above the valence-band top and 4.31 eV below the conduction-band bottom. It takes more than one electron at once (negative U), and there the charge +3 lies 0.41 eV higher. (+2/0) lies 1.29 eV above the valence-band top and 3.65 eV below the conduction-band bottom. It takes more than one electron at once (negative U), and there the charge +1 lies 0.42 eV higher. (0/−1) lies 4.52 eV above the valence-band top and 0.43 eV below the conduction-band bottom. (−1/−2) lies 4.77 eV above the valence-band top and 0.17 eV below the conduction-band bottom.", "Counting from the valence-band top, the study from r²SCAN's energies, in HSE06's gap of 4.92 eV on r²SCAN's structure, has (+3/+2) at 0.32 eV; (+2/0) at 1.09 eV; (0/−1) at 4.54 eV; (−1/−2) at 4.81 eV. Not all of that study's levels are settled.", "At a charge of 0, it has 4 O at 1.87 Å, where La had 6 O at 2.42 to 2.50 Å (of which 2 O are now 3.27 Å away), and lies 0.3 Å off the site. At a charge of −1, with one unpaired electron and 78% of the atoms' spin on four La, it has 4 O at 1.82 to 1.85 Å, where La had 6 O at 2.42 to 2.50 Å (of which 2 O are now 3.40 to 3.63 Å away), and lies 0.8 Å off the site. At a charge of +2, it has 5 O at 1.80 to 2.58 Å, where La had 6 O at 2.42 to 2.50 Å (of which 1 O is now 3.39 Å away), and lies 0.6 Å off the site, and one O atom has moved 1.6 Å towards the defect's site, and two O have formed a bond of 1.48 Å. At a charge of −2, it has 3 O at 1.85 Å, where La had 6 O at 2.42 to 2.50 Å (of which 3 O are now 3.72 to 4.20 Å away), and lies 1.4 Å off the site. At a charge of +4, it has 5 O at 1.76 to 2.39 Å, where La had 6 O at 2.42 to 2.50 Å (of which 1 O is now 3.17 Å away), and lies 0.9 Å off the site, and one O atom has moved 1.7 Å off its site, and two O have formed a bond of 1.42 Å.", "The defect's own relaxation in HSE06 gained 2.06 eV at +4, 0.06 eV at +3, 0.06 eV at +2, 0.06 eV at +1, 0.04 eV at 0, 0.02 eV at −1 and 0.02 eV at −2.", "The following capture's numbers are only for information, and aren't settled, since one of its two states isn't counted as stable. At a charge of +2 the defect can capture an electron from the conduction-band bottom, which frees 3.23 eV. The atoms then move, by 4.3 amu^½ Å in mass-weighted distance, and give 2.85 eV to phonons, so the emission peaks at 0.38 eV. Of that relaxation, 0.28 eV is the correction for the cell's size, mostly for the ions' polarisation beyond it. The motion and its forces are only those within the cell. By the forces that set off that motion, the phonons' mean energy is 20 meV, and so the Huang–Rhys factor is 142. That makes the band 0.56 eV wide at half its height in the cold, and 0.93 eV at 300 K. The two states' parabolas cross 0.01 eV up, which is the classical barrier to capture without light. Any error in HSE06's gap passes into these energies. This capture is at the level (+2/+1), 1.71 eV above the valence-band top and 3.23 eV below the conduction-band bottom. That isn't among the levels above, since the state at a charge of +1 misses being stable by 0.42 eV where it comes nearest. In that state, with one unpaired electron and 92% of the atoms' spin on two O, it has 4 O at 1.82 to 1.86 Å, where La had 6 O at 2.42 to 2.50 Å (of which 2 O are now 2.89 to 3.37 Å away), and lies 0.5 Å off the site, and one O atom has moved 1.0 Å towards the defect's site.", "Much of the conduction-band bottom lies on La, whose 4f levels r²SCAN misplaces, so the defect's levels are less sure than usual. That near the conduction-band bottom, and at so high a charge, (−1/−2) may not lie in the gap at all, given the error of the correction for the cell's size.", "In the study in r²SCAN, but for the move of the valence-band top to HSE06's, the last hole at a charge of +2 is bound hardly more deeply, if at all, than one that traps itself in the perfect crystal, which gains 0.36 eV with its self-interaction avoided. So it may belong or pass to the host, and that charge may not be stable. HSE06 often makes so wide a gap too narrow, by a few tenths of an eV or, in the widest, by over 2 eV, so levels may lie further from one edge or both than is given, and one just inside the true gap may be missed.", "At a charge of +2, some of the holes are in a bond between the host's own O atoms. In HSE06 the lowest such bond that we found in the perfect crystal, calculated likewise, has its own level (+2/0) 0.59 eV above the valence-band top. To move two of the defect's holes into one far away would cost 1.40 eV at +2.", "This Al has no valence electron left to give once the defect's charge is 0, so at +2 and +4 the further holes are on the host's atoms."], "on DD-RSH-CAM": ["Our DFT code then relaxed the perfect cell and eight of the defect's structures in DD-RSH-CAM, on the same lattice. The perfect cell's atoms moved by up to 0.01 Å, which gained 0.02 eV, and the defect's structures were given the same moves beforehand. The valence-band top and the gap of 6.22 eV are DD-RSH-CAM's by our DFT code for the crystal's own cell, whose atoms were relaxed likewise, but on a k-mesh and with its symmetry kept. That widened the gap by 0.03 eV. DD-RSH-CAM's share of exact exchange falls from 100% at short range to 25% at long range, which is the inverse of the crystal's electronic permittivity, and is half way between at 0.4 Å.", "A charge of +4 isn't counted, since in r²SCAN the last carrier at +3 lies on the host, and is repelled by the defect.", "At each structure's end our DFT code searched for a lower electronic state, with the net spin free. The atoms were held in that search, so it can miss a state that is lower only once they have moved. For the states that count it found none more than 0.03 eV lower.", "At a charge of +1 the defect was also relaxed from the structure and spin that it has in HSE06, which gave no clearly lower state that it holds tightly.", "With r²SCAN, VASP also relaxed the states that are stable or nearly so in a larger supercell, of 160 atoms whose images lie 16.1 Å apart, and corrected them likewise. That changed their energies by +0.12 eV at +3, +0.08 eV at +2, +0.01 eV at +1, −0.03 eV at 0, −0.02 eV at −1 and +0.06 eV at −2. One more state was run in that cell, but at a charge of +4, not every run there finished and came to rest, so its energy is less sure. DD-RSH-CAM wasn't run in that cell, and its energies at those charges are given the same changes. Any other charge takes the change of the nearest one that was repeated, or of that one's earlier structure where the larger cell chose another.", "As the Fermi level rises through the gap, the defect's charge seems to go from +4 to +2, then 0, then −1, then −2. (+4/+2) isn't settled, and came out 1.68 eV above the valence-band top and 4.54 eV below the conduction-band bottom. It takes more than one electron at once (negative U), and there the charge +3 lies 0.41 eV higher. (+2/0) lies 2.35 eV above the valence-band top and 3.87 eV below the conduction-band bottom. It takes more than one electron at once (negative U), and there the charge +1 lies 0.19 eV higher. (0/−1) lies 5.27 eV above the valence-band top and 0.95 eV below the conduction-band bottom. (−1/−2) lies 5.80 eV above the valence-band top and 0.41 eV below the conduction-band bottom.", "Counting from the valence-band top, the study from r²SCAN's energies, in HSE06's gap of 4.9 eV, has (+3/+2) at 0.32 eV; (+2/0) at 1.09 eV; (0/−1) at 4.54 eV; (−1/−2) at 4.81 eV. That puts (+3/+2) 4.61 eV, (+2/0) 3.84 eV, (0/−1) 0.38 eV and (−1/−2) 0.11 eV below HSE06's conduction-band bottom. Not all of that study's levels are settled.", "At a charge of 0, it has 4 O at 1.85 Å, where La had 6 O at 2.41 to 2.49 Å (of which 2 O are now 3.28 Å away), and lies 0.3 Å off the site, and 4 O atoms have moved 0.6 to 0.7 Å off their sites. At a charge of −1, with one unpaired electron and 77% of the atoms' spin on four La, it has 4 O at 1.80 to 1.83 Å, where La had 6 O at 2.41 to 2.49 Å (of which 2 O are now 3.48 to 3.65 Å away), and lies 0.8 Å off the site. At a charge of +2, it has 5 O at 1.79 to 2.57 Å, where La had 6 O at 2.41 to 2.49 Å (of which 1 O is now 3.42 Å away), and lies 0.7 Å off the site, and one O atom has moved 1.6 Å towards the defect's site, and two O have formed a bond of 1.45 Å. At a charge of −2, it has 3 O at 1.83 Å, where La had 6 O at 2.41 to 2.49 Å (of which 3 O are now 3.71 to 4.23 Å away), and lies 1.4 Å off the site. At a charge of +4, it has 5 O at 1.75 to 2.42 Å, where La had 6 O at 2.41 to 2.49 Å (of which 1 O is now 3.22 Å away), and lies 0.9 Å off the site, and 2 O atoms have moved 1.4 to 1.8 Å off their sites, and two O have formed a bond of 1.40 Å.", "The defect's own relaxation in DD-RSH-CAM gained 3.27 eV at +4, 0.21 eV at +3, 0.13 eV at +2, 0.30 eV at +1, 0.07 eV at 0, 0.06 eV at −1 and 0.04 eV at −2.", "The following capture's numbers are only for information, and aren't settled, since one of its two states isn't counted as stable. At a charge of +2 the defect can capture an electron from the conduction-band bottom, which frees 3.68 eV. The atoms then move, by 5.7 amu^½ Å in mass-weighted distance, and give 2.94 eV to phonons, so the emission peaks at 0.74 eV. Of that relaxation, 0.28 eV is the correction for the cell's size, mostly for the ions' polarisation beyond it. The motion and its forces are only those within the cell. By the forces that set off that motion, the phonons' mean energy is 21 meV, and so the Huang–Rhys factor is 141. That makes the band 0.58 eV wide at half its height in the cold, and 0.94 eV at 300 K. The two states' parabolas cross 0.05 eV up, which is the classical barrier to capture without light. Any error in DD-RSH-CAM's gap passes into these energies. This capture is at the level (+2/+1), 2.53 eV above the valence-band top and 3.68 eV below the conduction-band bottom. That isn't among the levels above, since the state at a charge of +1 misses being stable by 0.19 eV where it comes nearest. In that state, with one unpaired electron and 88% of the atoms' spin on one O, it has 4 O at 1.79 to 1.88 Å, where La had 6 O at 2.41 to 2.49 Å (of which 2 O are now 3.18 to 3.38 Å away), and lies 0.6 Å off the site, and one O atom has moved 1.1 Å towards the defect's site.", "Much of the conduction-band bottom lies on La, whose 4f levels r²SCAN misplaces, so the defect's levels are less sure than usual.", "In the study in r²SCAN, but for the move of the valence-band top to HSE06's, the last hole at a charge of +2 is bound hardly more deeply, if at all, than one that traps itself in the perfect crystal, which gains 0.36 eV with its self-interaction avoided. So it may belong or pass to the host, and that charge may not be stable. In our tests on oxides of Zn, Cd or main-group metals, DD-RSH-CAM's gap was usually wider than the measured one, in nine of them by 0.7 eV on average. So this gap may be too wide, and levels may lie nearer one edge or both than is given.", "At a charge of +2, some of the holes are in a bond between the host's own O atoms. In DD-RSH-CAM the lowest such bond that we found in the perfect crystal, calculated likewise, has its own level (+2/0) 1.57 eV above the valence-band top. To move two of the defect's holes into one far away would cost 1.56 eV at +2.", "This Al has no valence electron left to give once the defect's charge is 0, so at +2 and +4 the further holes are on the host's atoms."]}, "run_times": ["HSE06 single point, with a search for lower states, in our DFT code (80 atoms): 20 s on one H100.", "HSE06 relaxation, with a search for lower states, in our DFT code (80 atoms): 20 s on one H100.", "HSE06 band edges of the host in our DFT code (40 atoms): 65 s on 16 vCPUs (Intel Xeon).", "HSE06 relaxation of the host's own cell in our DFT code (40 atoms): 213 s on 8 vCPUs (Intel Xeon).", "HSE06 band edges of the host in our DFT code (40 atoms): 107 s on 8 vCPUs (AMD EPYC).", "HSE06 relaxation, with a search for lower states, in our DFT code, 8 runs (80 atoms): 1,244 to 7,768 s each on 8 vCPUs (AMD EPYC, Intel Xeon).", "DD-RSH-CAM single point, with a search for lower states, in our DFT code, 2 runs (80 atoms): 868 to 1,186 s each on 8 vCPUs (AMD EPYC).", "DD-RSH-CAM relaxation, with a search for lower states, in our DFT code, 9 runs (80 atoms): 792 to 9,615 s each on 8 vCPUs (AMD EPYC, Intel Xeon).", "DD-RSH-CAM band edges of the host in our DFT code (40 atoms): 56 s on 16 vCPUs (AMD EPYC).", "DD-RSH-CAM relaxation of the host's own cell in our DFT code (40 atoms): 200 s on 8 vCPUs (AMD EPYC).", "DD-RSH-CAM band edges of the host in our DFT code (40 atoms): 292 s on 8 vCPUs (Intel Xeon).", "HSE06 single point, with a search for lower states, in our DFT code (80 atoms): 921 s on 8 vCPUs (Intel Xeon).", "HSE06 single point of a reference in our DFT code, 2 runs (1 to 4 atoms): 11 to 67 s each on 8 vCPUs (AMD EPYC).", "r²SCAN single point, with a search for lower states, in our DFT code, 6 runs (80 atoms): 81 to 340 s each on 8 vCPUs (AMD EPYC, Intel Xeon).", "r²SCAN single point of a reference in our DFT code, 2 runs (1 to 4 atoms): 3 to 5 s each on 8 vCPUs (AMD EPYC).", "G₀W₀ of the host in our DFT code (40 atoms): 53 s on 16 vCPUs (AMD EPYC).", "G₀W₀ of a doped supercell in our DFT code, 3 runs (80 atoms): 135 to 198 s each on 16 vCPUs (AMD EPYC)."]}